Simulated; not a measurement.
{"step": "SiCl2* → SiCl* + Cl*", "face": "ZrSi₂(021)", "about": "Part of a network of reactions for the thermal atomic layer deposition of ZrSi2 on itself. The slab was cut from the crystal at rev-vdW-DF2's lattice (a = 3.698, b = 14.789, c = 3.674 Å), and is 8.9 Å thick, with its lowest 56% of atoms held and Si outermost. In rev-vdW-DF2 it had the lowest surface energy, by only 2.8%, of 36 endings of 9 low-index faces that aren't polar, each in its smallest cell, at chemical potentials midway between those of the film's equilibria with its two neighbouring solids. In rev-vdW-DF2's tests of this slab with Cl, CO and an adatom, a finer k-mesh than the energies' moved an energy of adsorption by up to 0.02 eV (1.3%), a wider cell (where the site was the same) by 0.03 eV (2.3%), and more held layers by 0.10 eV (7.1%), where the percentages are of those energies' mean size. By rev-vdW-DF2's static energies this ending would take up more Si even at the film's Si-poor limit, so a lone fragment here binds to a face that would probably be partly covered.", "method": "Plane-wave PAW DFT in our DFT code. rev-vdW-DF2 made the structures and vibrations, from starts that learned potentials proposed, and r²SCAN+rVV10, optB88-vdW and RPBE are single points on those structures. optB88-vdW is close kin to rev-vdW-DF2, so their agreement shows little, and RPBE has no dispersion, so it binds large fragments too weakly. A star marks what is adsorbed. Each fragment is alone in its cell on a clean face, where a film that grows is crowded and rough. Energies are electronic, with no zero-point energy unless they say so. The slab is Zr18Si36, with its lowest 30 atoms held, in a cell of 0.92 nm² by 25 Å, with a dipole correction. Its k-mesh is 2×2 shifted for structures and 3×3 for energies, which are extrapolated from a Gaussian smearing of 0.2 eV. Each energy had a search for lower electronic states. rev-vdW-DF2's also tested for a magnet, and the other methods have spin only where it found one. Wavenumbers are with the slab held still, so by the reduced mass the stretch of a bond to one of its atoms is too low, by up to about half where that atom is much the lighter. Reactants and products are each at their lowest found, and apart, from runs that aren't among those timed here. Free molecules and solids were relaxed in rev-vdW-DF2 too, in cells and meshes of their own, and each method has one cutoff for them and the slab. Atoms count as bonded within 1.22 times the sum of their covalent radii plus 0.1 Å, and hollows of different stacking aren't told apart.", "search": "The learned potential PET-MAD began 18 scans and 40 guesses with the bonds half made, and refined the lowest, which it also tried at 24 other places. Another learned potential climbed from 32 copies of the lowest tops. DFT tried 3 of the lowest paths, and a lower one may exist. Moves between sites and conformers are taken to be faster than the step. One calculator jumped between all these structures, which is the likely cause of any warning on its trajectory's energy.", "known_errors": ["Against 15 barriers of small molecules on Ru, Rh, Ir and NiAl, derived from measurements (three are those of functionals that match molecular beams, one of them RPBE), the mean absolute error was 0.41 eV (46% of the mean size) in rev-vdW-DF2, 0.50 (55%) in r²SCAN+rVV10, 0.35 (39%) in optB88-vdW and 0.16 (18%) in RPBE. On average rev-vdW-DF2 put the 7 from the gas 0.56 eV (77%) too low, the 5 splittings on the surface 0.29 eV (31%) too low and the 3 recombinations 0.28 eV (22%) too high. In rev-vdW-DF2, 29 differences between them of over 0.2 eV (0.87 on average) were 58% off, and 86% had the right sign. So rev-vdW-DF2 missed our pass mark (0.2 eV and 25%, with differences under 50% off and 85% right in sign). RPBE met it. Trends between faces are barely tested. No measured case had a halogen, a precursor or a large ligand, or was on Mo or a silicide.", "A random 162 steps were searched again on PET-MAD alone, about three times as hard and from another seed. In rev-vdW-DF2 its top was over 0.1 eV lower (about 14% of a typical barrier) in 24, and that much higher in 11. Only 10 of the lower ones were converged saddles that lead to the products, and those were at most 0.5 eV lower.", "As a test of the program alone, VASP made r²SCAN+rVV10 single points on the same structures for 1099 steps of smaller fragments without spin. Its barriers differed from our DFT code's by a mean 0.004 eV (0.6% of their mean size), and by at most 0.03."], "outcome": "The top is a saddle that was converged on DFT's forces, with a negative curvature along its mode. DFT relaxations from its two sides gave the structures before and after it. Those could stop at 0.05 eV/Å, so either may be a shelf and no true minimum. The saddle's mode hardly changes the reacting Si–Cl distance, so it's mainly another motion, such as a turn, a slide or an approach to the slab.", "top_above_the_reactants_eV": {"rev-vdW-DF2": 0.21, "r²SCAN+rVV10": 0.34, "optB88-vdW": 0.26, "RPBE": 0.3, "range": "0.13 eV, 47% of their mean size (0.13 eV without RPBE)"}, "top_above_the_free_molecule_eV": {"rev-vdW-DF2": -2.11, "r²SCAN+rVV10": -2.4, "optB88-vdW": -2.01, "RPBE": -1.38, "range": "1.02 eV, 52% of their mean size (0.39 eV without RPBE)", "signs": "agree"}, "reaction_energy_eV": {"rev-vdW-DF2": -0.87, "r²SCAN+rVV10": -0.89, "optB88-vdW": -0.77, "RPBE": -0.78, "range": "0.12 eV, 15% of their mean size (0.12 eV without RPBE)", "signs": "agree"}, "rates": {"about": "By transition-state theory, at kT/h over the highest in free energy of the top and the two sides, with no tunnelling, diffusion or count of equivalent paths. Where two fragments meet, a constant is per site, and is to be multiplied by both coverages. The adsorbate's atoms vibrate harmonically on a rigid slab, with imaginary modes and those under 50 cm⁻¹ raised to that, which understates the entropy of what is loosely bound.", "°C": [200, 300, 400], "forward": {"rev-vdW-DF2_zero_point_change_to_the_top_eV": -0.01, "rev-vdW-DF2_prefactor_over_the_top_at_300_°C_per_s": "1.5e+12", "log10_rate_constant_per_s": {"rev-vdW-DF2": [10.0, 10.4, 10.7], "r²SCAN+rVV10": [8.7, 9.3, 9.8], "optB88-vdW": [9.5, 10.0, 10.3], "RPBE": [9.1, 9.6, 10.0], "range": [1.3, 1.1, 0.9], "range_without_RPBE": [1.3, 1.1, 0.9]}}, "backward": {"rev-vdW-DF2_zero_point_change_to_the_top_eV": -0.01, "rev-vdW-DF2_prefactor_over_the_top_at_300_°C_per_s": "2.5e+12", "log10_rate_constant_per_s": {"rev-vdW-DF2": [0.9, 2.9, 4.4], "r²SCAN+rVV10": [-0.6, 1.7, 3.3], "optB88-vdW": [1.5, 3.4, 4.7], "RPBE": [1.0, 3.0, 4.4], "range": [2.1, 1.7, 1.4], "range_without_RPBE": [2.1, 1.7, 1.4]}}, "from_the_gas": {"about": "Of an ideal gas that is trapped at every collision, and then either leaves or takes this step, on 15 sites a nm².", "collisions_per_site_and_s_at_10_Pa": [8100.0, 7400.0, 6800.0], "log10_chance_per_collision": {"rev-vdW-DF2": [0.0, 0.0, 0.0], "r²SCAN+rVV10": [0.0, 0.0, 0.0], "optB88-vdW": [0.0, 0.0, 0.0], "RPBE": [0.0, 0.0, 0.0], "range": [0.0, 0.0, 0.0], "range_without_RPBE": [0.0, 0.0, 0.0]}}}, "in_rev-vdW-DF2": {"apart": {"SiCl2*": "Si to 2 Si and 1 Zr", "Cl*": "Cl to 1 Si and 1 Zr", "SiCl*": "Si to 3 Si and 2 Zr"}, "along_the_path": {"before": {"eV_against_the_top_on_the_structures_mesh": -0.22, "parting_Si2–Cl3_Å": 2.09, "bonded": "Si to 2 Si and 1 Zr"}, "top": {"eV_against_the_top_on_the_structures_mesh": 0.0, "parting_Si2–Cl3_Å": 2.3, "bonded": "Si to 2 Si and 1 Zr; Cl to 1 Zr"}, "after": {"eV_against_the_top_on_the_structures_mesh": -0.67, "parting_Si2–Cl3_Å": 4.11, "bonded": "Si to 3 Si and 2 Zr; Cl to 1 Si and 2 Zr"}}, "at_the_top": {"bonds_to_the_slab_Å": {"Si2–Si(s)": [2.36, 2.52], "Si2–Zr(s)": [3.18], "Cl3–Zr(s)": [2.77]}, "own_bonds_Å": {"Cl1–Si2": 2.1, "Si2–Cl3": 2.3}, "bader_charge_e": -0.46, "bader_charges_e": {"Cl1": -0.72, "Si2": 0.96, "Cl3": -0.69}, "work_function_eV": {"clean": 4.95, "with_it": 5.24}, "d_band_centre_of_the_bonded_atoms_when_clean_eV": 1.3, "largest_move_of_a_slab_atom_Å": 0.25, "wavenumbers_cm-1": "20i 64 91 98 146 193 256 277 486", "structure_Å": "Cl1 0.00 0.00 2.80; Si2 -0.97 0.12 0.94; Cl3 -3.09 -0.19 1.77; Zr(s) -3.51 -0.14 -0.96; Si(s) -1.14 -1.69 -0.56; Si(s) 0.76 1.29 -0.49"}}, "notes": ["No barrier was sought between the gas and its adsorbed state."], "run_times": ["a search for a fragment's poses with the learned potential PET-MAD (57 atoms): 197 s on 16 vCPUs (AMD EPYC).", "a search for a step's saddles with the learned potential PET-MAD (57 atoms): 606 s on 16 vCPUs (AMD EPYC).", "rev-vdW-DF2 search for a saddle and its ends in our DFT code, with the learned potential PET-MAD choosing the steps (57 atoms): 480 s on 16 vCPUs (AMD EPYC).", "rev-vdW-DF2 relaxation of a slab in our DFT code (54 atoms): 18 s on 16 vCPUs (AMD EPYC).", "rev-vdW-DF2 single point on a slab in our DFT code, with a search for lower electronic states, 3 runs (54 to 57 atoms): 11 to 216 s each on 16 vCPUs (AMD EPYC, Intel Xeon).", "r²SCAN+rVV10 single point on a slab in our DFT code, with a search for lower electronic states, 2 runs (54 to 57 atoms): 55 to 105 s each on 16 vCPUs (AMD EPYC, Intel Xeon).", "optB88-vdW single point on a slab in our DFT code, with a search for lower electronic states, 2 runs (54 to 57 atoms): 34 to 50 s each on 16 vCPUs (AMD EPYC, Intel Xeon).", "RPBE single point on a slab in our DFT code, with a search for lower electronic states, 2 runs (54 to 57 atoms): 16 to 24 s each on 16 vCPUs (AMD EPYC, Intel Xeon).", "searches for saddles and their ends with a learned potential, and not DFT (57 atoms): 13 s on one shared H100.", "rev-vdW-DF2 force constants of an adsorbate by finite differences in our DFT code (57 atoms): 125 s on 16 vCPUs (AMD EPYC)."]}